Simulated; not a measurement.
{"formula": "La3BiMn8O20", "space_group": "Pm", "property": "band gap", "method": {"name": "HSE06, without phonons or spin–orbit coupling, but for the values that name the coupling", "program": "dft", "known_error": "In our tests on 44 magnetic insulators of 3d metals, HSE06 missed the measured gap, mostly an edge of absorption, by 0.7 eV on average, and was usually too wide."}, "notes": ["Whether the gap is direct is judged in the zone of the magnetic cell, which is twice as large as the crystal's primitive cell and folds its bands.", "Excitations within a partly filled d shell can absorb light far below this gap.", "That is with the moments along c, and is only an estimate, since a magnet's band edges may be other states in the two methods.", "The remaining notes are on the crystal's structure and ground state.", "r²SCAN+U can choose the wrong magnetic order, or give one to a crystal that really has none."], "structure": {"cell": {"a": 7.649, "b": 5.751, "c": 8.681, "beta": 90.16}, "sites": [["La", "1a", 0, 0, 0], ["La", "1a", 0.2107, 0, 0.4955], ["La", "1a", 0.5034, 0, 0.841], ["Bi", "1a", 0.7033, 0, 0.3417], ["Mn", "1b", 0.2688, 0.5, 0.8174], ["Mn", "1b", 0.452, 0.5, 0.5209], ["Mn", "1b", 0.7678, 0.5, 0.0206], ["Mn", "1b", 0.943, 0.5, 0.3202], ["Mn", "2c", 0.3607, 0.2591, 0.1686], ["Mn", "2c", 0.8583, 0.2593, 0.6686], ["O", "1a", 0.0103, 0, 0.7206], ["O", "1a", 0.2086, 0, 0.2198], ["O", "1a", 0.5153, 0, 0.1195], ["O", "1a", 0.7051, 0, 0.6151], ["O", "1b", 0.0077, 0.5, 0.7325], ["O", "1b", 0.2111, 0.5, 0.234], ["O", "1b", 0.5101, 0.5, 0.1055], ["O", "1b", 0.7088, 0.5, 0.6073], ["O", "2c", 0.263, 0.2524, 0.9643], ["O", "2c", 0.3581, 0.2821, 0.6676], ["O", "2c", 0.4632, 0.2506, 0.3734], ["O", "2c", 0.7618, 0.2518, 0.8741], ["O", "2c", 0.8554, 0.282, 0.1708], ["O", "2c", 0.955, 0.2537, 0.4657]], "relaxed_in": "r²SCAN+U (U = 1.7 eV on Mn)", "starting_structure": "a calculated one from the Materials Project"}, "values": {"band_gap_eV": 2.85, "gap_type": "indirect, but nearly direct", "least_direct_gap_eV": 2.87, "band_gap_with_spin_orbit_eV": 2.82, "sizes_of_the_largest_moments_within_atomic_spheres_μB": {"Mn": 3.3}}, "ground_state": {"method": "r²SCAN+U", "program": "dft", "energy_above_hull_meV_per_atom": 0, "band_gap_eV": 1.74, "band_gap_with_spin_orbit_eV": 1.71, "magnetic_order": "antiferromagnetic"}, "notes_on_the_results": {"notes": ["The gap with spin–orbit coupling is HSE06's, less the 0.03 eV that the coupling takes from the gap in r²SCAN+U on this structure."]}, "run_times": {"this_property": ["HSE06 single point with band energies (64 atoms, 8 k-points, bands at 6 k-points, spin-polarised): 3.5 min on 32 vCPUs (AMD EPYC)."]}}